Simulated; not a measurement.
{"material": "amorphous SiO₂/largely crystalline HfO₂ with an oxide layer of 75% V and 25% Ca", "family": "dipole layers between amorphous silica and largely crystalline hafnia", "design": {"dopant": "Ca", "codopant": "V", "share": 75}, "added_cations_1e14_per_cm2": {"Ca": 1.81, "V": 5.44}, "method": "Learned potentials made this structure. NEP89 quenched the two films, and PET-MAD relaxed them, and then, with every mass set to 25 u, melted the middle of the stack at 5000 K, held it at 3200 K for 4.5 ps, cooled it to 1400 K in 9 ps and then to 100 K, and relaxed it. r²SCAN at 500 eV (PAW, Γ point, dipole correction) then relaxed it for up to 12 steps, towards 0.12 eV/Å. Atoms tagged 0 stayed where the potentials put them, and those tagged 2 moved as one body. The undoped stacks' and crystalline oxides' values were calculated beforehand in the DFT code, with the same PAW files. A threshold shift is the vacuum step of a blank, which is the same stack with a layer of HfO₂, less this stack's.", "check_against_measurements": "This method missed its check: for six elements, differences between mean shifts were 0.32 V off, where 0.25 was allowed and predicting no change gives 0.44. That supports a large change's direction, and not its size. The other quantities are unchecked. No measured shift was compared for Ca. No measured shift was compared for V.", "limits": "There is no silicon channel, gate metal or fixed charge, and the layer was put at the interface by hand. The potentials have no explicit long-range electrostatics. PET-MAD's energies favour large dipoles more than r²SCAN's do, so it probably exaggerates differences between layers. The slab's free faces can set its gap. The melt's height is fixed by an assumed volume for each oxide, which the added thickness mostly repeats.", "note": "This is one small glass. Its step scatters from glass to glass by 0.6 to 1.2 V, depending on the layer, so only the mean of many is a prediction. A state's shares are as the DFT code divides it among the atoms, and another division would give other shares.", "zero_of_the_shifts": "The blank only adds HfO₂ to HfO₂, which should shift nothing, yet its vacuum step lies 0.26 ± 0.05 V from that of the stack with no layer, for an unknown cause. So the zero of these shifts is unsure by about that much, and those from the blank were mostly more negative than the measured ones.", "threshold_shift_of_all_cells_V": {"mean": -0.392, "standard_error": 0.072, "cells": 125, "mean_from_the_stack_with_no_layer": -0.116}, "r2SCAN": {"vacuum_step_hafnia_less_silica_eV": -1.235, "slab_gap_eV": 2.067, "highest_filled_state_shares": {"Si": 0.0, "O": 0.95, "Hf": 0.04, "V": 0.0, "Ca": 0.0}, "lowest_empty_state_shares": {"Si": 0.01, "O": 0.24, "Hf": 0.0, "V": 0.74, "Ca": 0.0}, "threshold_shift_V": -1.167, "largest_force_left_eV_per_angstrom": 0.112, "dopants": {"Ca": {"effective_coordination_number": 4.56, "oxygen_bond_angstrom": 2.295, "share_of_its_oxygens_on_Si": 0.56, "share_of_its_oxygens_on_Hf": 0.44}, "V": {"effective_coordination_number": 3.89, "oxygen_bond_angstrom": 1.723, "share_of_its_oxygens_on_Si": 0.23, "share_of_its_oxygens_on_Hf": 0.59}}, "Si_O_Si_bridges": 43, "oxygens_on_one_Si": 10, "O_O_bonds": 0}, "structure_from_the_learned_potentials": {"cell_angstrom": [10.5, 10.5, 29.0], "elements": "Si O O O O O Si Si Si O O Si O O O O Si O Si O O Si Si O O O Si O O Si O O Si Si O Si O Si O O Si Si Si O O O O O Si O O O O O O O O O Si O O O Si O Si O Si O O O Si O Hf Hf Hf O O O O O O O O O O O O Hf Hf Hf O O Hf Hf Hf O Hf Hf O Hf Hf O O O O O Hf O O O Hf Hf O Hf O O O Hf O Hf O O O O O O O O Hf O O O O O O Hf Hf Hf O Hf O O O O V O V O V V O O O Ca O O O O O O O O O V O O V Ca O", "tags": "1110001011101001010110000001010001111000110010010101001010110110100101012222112221122111111211222121212111221111211122122111122222122121222111221111111111111111111111111", "positions_angstrom": [[9.617, 6.008, 10.906], [9.012, 5.099, 9.679], [3.848, 8.502, 12.058], [1.648, 9.165, 5.419], [3.771, 7.743, 5.041], [7.476, 1.032, 5.682], [4.293, 1.259, 12.657], [8.667, 5.42, 8.095], [8.61, 5.245, 13.91], [3.004, 0.264, 12.988], [5.608, 3.993, 10.813], [5.131, 8.196, 5.828], [0.268, 1.034, 12.668], [7.151, 5.95, 7.975], [3.136, 3.356, 6.984], [6.889, 8.638, 12.057], [9.757, 3.975, 6.073], [9.294, 5.319, 12.386], [4.71, 3.02, 6.956], [4.192, 1.886, 11.142], [1.875, 4.4, 9.07], [0.182, 9.459, 6.035], [2.316, 7.725, 5.737], [6.136, 0.165, 7.704], [9.752, 8.157, 5.698], [8.655, 4.036, 7.261], [6.038, 0.501, 6.144], [5.393, 6.668, 10.977], [9.465, 2.635, 5.268], [1.677, 4.748, 10.65], [4.958, 1.707, 6.018], [1.26, 6.576, 5.318], [10.224, 6.617, 5.883], [4.615, 8.092, 10.702], [0.607, 9.585, 15.933], [5.315, 2.526, 10.105], [7.62, 9.76, 14.327], [5.891, 5.716, 6.986], [1.317, 1.88, 8.286], [0.708, 3.971, 6.79], [6.388, 10.377, 9.292], [4.73, 5.236, 11.454], [0.189, 0.71, 8.445], [9.818, 6.382, 7.454], [9.242, 9.685, 11.848], [0.458, 9.828, 7.611], [9.933, 0.17, 5.319], [6.454, 1.338, 10.06], [9.016, 1.282, 6.035], [1.004, 3.584, 11.457], [6.062, 6.858, 5.812], [10.42, 0.565, 10.018], [9.345, 1.273, 7.656], [4.539, 5.926, 7.878], [3.456, 7.661, 9.664], [2.402, 7.455, 7.347], [8.842, 7.398, 10.748], [9.585, 5.311, 5.144], [2.52, 9.255, 12.548], [3.189, 5.15, 11.079], [4.741, 8.423, 7.399], [5.266, 9.407, 9.998], [0.122, 10.451, 11.515], [5.104, 2.772, 8.501], [8.166, 8.815, 11.054], [5.697, 9.625, 5.322], [1.774, 3.389, 7.855], [0.718, 6.101, 10.754], [5.662, 4.224, 6.386], [4.645, 5.281, 13.116], [3.788, 7.325, 8.154], [7.75, 9.558, 9.66], [4.448, 4.632, 23.519], [7.948, 9.884, 23.537], [6.198, 1.967, 22.422], [7.948, 0.852, 22.145], [2.691, 7.38, 20.366], [6.169, 7.502, 20.198], [6.2, 8.59, 23.906], [4.449, 3.379, 21.934], [7.952, 8.634, 21.952], [8.842, 9.44, 17.331], [3.203, 8.226, 16.184], [6.196, 5.779, 23.952], [6.195, 0.533, 23.958], [6.2, 2.11, 20.279], [9.788, 2.249, 20.299], [2.296, 6.2, 18.7], [4.334, 8.501, 19.821], [6.14, 6.175, 17.846], [4.234, 6.975, 18.427], [4.448, 0.851, 22.137], [4.492, 1.838, 15.868], [0.941, 3.408, 19.836], [4.447, 9.886, 23.534], [0.948, 0.853, 22.138], [0.948, 4.633, 23.525], [7.988, 1.126, 19.793], [4.45, 8.631, 21.951], [8.012, 8.406, 19.744], [7.946, 4.631, 23.523], [2.58, 5.051, 16.992], [2.698, 0.536, 23.955], [5.202, 10.334, 15.384], [8.031, 4.556, 17.165], [2.748, 4.561, 19.814], [2.7, 7.222, 22.432], [9.694, 3.34, 23.898], [9.736, 1.28, 15.744], [6.429, 2.316, 16.029], [4.532, 3.289, 19.738], [0.698, 8.986, 19.851], [9.701, 8.592, 23.908], [8.285, 2.818, 16.182], [2.405, 2.858, 15.51], [0.987, 7.707, 18.35], [7.948, 6.107, 22.139], [9.697, 1.97, 22.426], [0.71, 0.075, 18.289], [9.699, 7.223, 22.433], [2.7, 5.78, 23.952], [5.888, 8.175, 16.867], [6.86, 10.031, 19.51], [9.754, 7.514, 20.367], [2.646, 2.067, 20.221], [2.699, 3.34, 23.89], [0.943, 3.38, 21.94], [9.699, 0.535, 23.959], [2.698, 1.969, 22.421], [7.947, 3.38, 21.937], [5.625, 4.688, 18.958], [9.698, 5.78, 23.952], [0.95, 6.104, 22.138], [9.372, 10.015, 19.993], [0.948, 8.63, 21.951], [9.563, 5.869, 17.13], [0.948, 9.887, 23.533], [6.199, 7.222, 22.431], [6.197, 3.338, 23.892], [2.706, 0.81, 18.444], [8.618, 1.55, 17.906], [10.455, 4.074, 16.215], [4.449, 6.105, 22.134], [2.698, 8.592, 23.905], [5.624, 6.161, 14.266], [1.866, 8.513, 13.823], [1.572, 3.729, 16.673], [4.427, 9.865, 18.207], [1.536, 8.252, 15.565], [9.792, 0.226, 17.195], [9.045, 6.132, 15.15], [2.636, 9.842, 19.872], [2.993, 0.53, 16.423], [1.304, 0.96, 14.675], [7.116, 5.829, 13.532], [5.638, 0.338, 12.748], [8.574, 3.646, 14.218], [0.366, 5.031, 18.676], [5.594, 5.634, 15.871], [1.42, 2.552, 18.002], [5.438, 7.861, 14.207], [0.76, 6.856, 15.936], [4.338, 2.262, 13.894], [4.634, 9.211, 16.592], [8.043, 6.924, 18.178], [1.381, 9.417, 11.425], [6.3, 9.418, 13.567], [9.671, 2.889, 12.189], [4.198, 2.268, 17.986]]}, "structure_after_r2SCAN": {"cell_angstrom": [10.5, 10.5, 29.0], "elements": "Si O O O O O Si Si Si O O Si O O O O Si O Si O O Si Si O O O Si O O Si O O Si Si O Si O Si O O Si Si Si O O O O O Si O O O O O O O O O Si O O O Si O Si O Si O O O Si O Hf Hf Hf O O O O O O O O O O O O Hf Hf Hf O O Hf Hf Hf O Hf Hf O Hf Hf O O O O O Hf O O O Hf Hf O Hf O O O Hf O Hf O O O O O O O O Hf O O O O O O Hf Hf Hf O Hf O O O O V O V O V V O O O Ca O O O O O O O O O V O O V Ca O", "tags": "1110001011101001010110000001010001111000110010010101001010110110100101012222112221122111111211222121212111221111211122122111122222122121222111221111111111111111111111111", "positions_angstrom": [[9.783, 6.106, 10.727], [9.114, 5.073, 9.637], [4.042, 8.579, 12.047], [1.648, 9.165, 5.419], [3.771, 7.743, 5.041], [7.476, 1.032, 5.682], [4.538, 1.341, 12.479], [8.667, 5.42, 8.095], [8.847, 5.418, 13.711], [3.257, 0.408, 12.924], [5.737, 4.042, 10.803], [5.131, 8.196, 5.828], [0.37, 1.125, 12.584], [7.151, 5.95, 7.975], [3.136, 3.356, 6.984], [7.124, 8.677, 11.964], [9.757, 3.975, 6.073], [9.505, 5.497, 12.215], [4.71, 3.02, 6.956], [4.274, 1.91, 10.975], [1.953, 4.367, 9.081], [0.182, 9.459, 6.035], [2.316, 7.725, 5.737], [6.136, 0.165, 7.704], [9.752, 8.157, 5.698], [8.655, 4.036, 7.261], [6.038, 0.501, 6.144], [5.53, 6.728, 10.892], [9.465, 2.635, 5.268], [1.827, 4.829, 10.632], [4.958, 1.707, 6.018], [1.26, 6.576, 5.318], [10.224, 6.617, 5.883], [4.741, 8.149, 10.657], [0.852, 9.926, 15.782], [5.436, 2.595, 10.057], [7.944, 10.07, 14.065], [5.891, 5.716, 6.986], [1.317, 1.88, 8.286], [0.708, 3.971, 6.79], [6.508, 10.452, 9.276], [4.879, 5.316, 11.43], [0.189, 0.71, 8.445], [9.818, 6.382, 7.454], [9.525, 9.545, 11.803], [0.458, 9.828, 7.611], [9.933, 0.17, 5.319], [6.608, 1.441, 9.992], [9.016, 1.282, 6.035], [1.175, 3.736, 11.551], [6.062, 6.858, 5.812], [10.462, 0.591, 10.017], [9.345, 1.273, 7.656], [4.539, 5.926, 7.878], [3.531, 7.731, 9.664], [2.402, 7.455, 7.347], [8.972, 7.455, 10.436], [9.585, 5.311, 5.144], [2.746, 9.384, 12.549], [3.343, 5.23, 11.029], [4.741, 8.423, 7.399], [5.419, 9.449, 9.966], [0.297, 10.478, 11.493], [5.104, 2.772, 8.501], [8.369, 8.856, 10.939], [5.697, 9.625, 5.322], [1.774, 3.389, 7.855], [0.881, 6.193, 10.571], [5.662, 4.224, 6.386], [4.832, 5.438, 13.088], [3.788, 7.325, 8.154], [7.919, 9.705, 9.615], [4.882, 5.05, 23.175], [8.382, 10.303, 23.193], [6.632, 2.386, 22.078], [8.382, 1.271, 21.8], [3.049, 7.827, 20.025], [6.606, 7.87, 19.749], [6.634, 9.008, 23.562], [4.883, 3.797, 21.59], [8.386, 9.052, 21.608], [9.231, 9.645, 17.286], [3.623, 8.493, 15.941], [6.63, 6.198, 23.607], [6.629, 0.952, 23.614], [6.607, 2.503, 19.952], [10.216, 2.677, 19.945], [2.711, 6.602, 18.362], [4.727, 8.956, 19.504], [6.494, 6.65, 17.763], [4.612, 7.425, 18.147], [4.882, 1.27, 21.793], [4.831, 2.108, 15.57], [1.364, 3.82, 19.496], [4.881, 10.304, 23.19], [1.382, 1.271, 21.794], [1.382, 5.052, 23.18], [8.392, 1.509, 19.535], [4.884, 9.05, 21.606], [8.493, 8.824, 19.32], [8.38, 5.05, 23.178], [3.062, 5.49, 16.66], [3.132, 0.954, 23.611], [5.503, 10.557, 15.056], [8.591, 4.591, 16.984], [3.18, 4.982, 19.475], [3.134, 7.64, 22.087], [10.128, 3.758, 23.553], [10.076, 1.513, 15.517], [6.764, 2.491, 15.747], [4.935, 3.651, 19.423], [1.159, 9.411, 19.53], [10.135, 9.01, 23.563], [8.606, 2.962, 15.905], [2.918, 3.214, 15.185], [1.71, 8.362, 17.855], [8.382, 6.526, 21.795], [10.131, 2.389, 22.082], [1.092, 0.533, 18.03], [10.133, 7.641, 22.088], [3.134, 6.199, 23.608], [6.375, 8.543, 16.644], [7.263, 10.413, 19.274], [10.255, 7.924, 19.953], [3.052, 2.489, 19.899], [3.133, 3.759, 23.546], [1.377, 3.798, 21.596], [10.133, 0.954, 23.615], [3.132, 2.387, 22.076], [8.381, 3.798, 21.593], [6.03, 5.056, 18.708], [10.132, 6.199, 23.608], [1.384, 6.523, 21.794], [9.822, 10.437, 19.736], [1.382, 9.049, 21.606], [9.874, 6.056, 16.856], [1.382, 10.305, 23.189], [6.633, 7.641, 22.086], [6.631, 3.756, 23.547], [3.117, 1.217, 18.129], [8.963, 1.762, 17.626], [11.021, 4.441, 15.793], [4.883, 6.523, 21.789], [3.132, 9.011, 23.56], [5.893, 6.35, 14.165], [2.097, 8.739, 13.86], [2.085, 4.133, 16.317], [4.834, 10.266, 17.872], [1.821, 8.558, 15.664], [10.159, 0.479, 16.993], [9.296, 6.336, 14.914], [3.083, 10.302, 19.608], [3.304, 0.854, 16.133], [1.612, 1.3, 14.473], [7.327, 5.936, 13.36], [5.888, 0.429, 12.481], [8.857, 3.817, 14.002], [0.814, 5.483, 18.355], [5.997, 5.906, 15.78], [1.858, 2.978, 17.667], [5.787, 8.051, 14.12], [0.969, 7.169, 15.825], [4.731, 2.446, 13.596], [5.034, 9.457, 16.32], [8.47, 7.164, 17.899], [1.639, 9.561, 11.39], [6.591, 9.611, 13.421], [9.776, 2.96, 11.975], [4.594, 2.626, 17.673]]}, "run_times": ["melt and quench of 2 cells with the learned potential PET-MAD, 64 runs (169 atoms): 3,159 to 12,857 s each on 4 vCPUs (AMD EPYC, Intel Xeon).", "r²SCAN relaxation, 128 runs (169 atoms): 112 to 1,063 s each on 16 vCPUs (AMD EPYC, Intel Xeon).", "HSE06 single point, 4 runs (169 atoms): 953 to 1,256 s each on 16 vCPUs (AMD EPYC, Intel Xeon)."]}